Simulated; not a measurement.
{"formula": "MgZn3S4", "space_group": "P-43m", "property": "point defect", "of": {"defect": "interstitial S"}, "method": {"name": "HSE06 supercell at one k-point, with the atoms held where r²SCAN left them after a search in PBEsol, and corrected for its size", "program": "VASP 6.6.1, with our DFT code for the band gap and the permittivities, and pydefect 0.10.1 for the correction", "known_error": "This sort of defect wasn't checked systematically, but donors' levels deeper than 0.1 eV were 0.3 eV from measured ones on average, and anion vacancies' 0.5 eV."}, "notes": ["Only its likeliest places were calculated, so a lower one may have been missed. Only the nearest neighbours are listed, so longer bonds may be left out.", "The remaining notes are on the crystal's structure and ground state.", "The gap in r²SCAN is typically 20 to 30% too narrow, by our tests."], "caution": "Some of these results are doubtful; see the notes after them.", "values": {"host_band_gap_eV": 3.57, "stable_charges": [2, 0, -2], "further_charges_may_be_stable": true, "transition_levels": [{"charges": "+2/0", "above_valence_band_eV": 0.56, "below_conduction_band_eV": 3.01}, {"charges": "0/-2", "above_valence_band_eV": 3.36, "below_conduction_band_eV": 0.21}]}, "structure": {"cell": {"a": 5.458}, "sites": [["Mg", "1a", 0, 0, 0], ["Zn", "3c", 0, 0.5, 0.5], ["S", "4e", 0.2562, 0.2562, 0.2562]], "relaxed_in": "r²SCAN", "starting_structure": "a calculated one from the Materials Project"}, "ground_state": {"method": "r²SCAN", "program": "our DFT code", "energy_above_hull_meV_per_atom": 19, "magnetic_order": "none"}, "notes_on_the_results": {"notes": ["Charges from +4 to −2 were calculated, in a supercell of 48 atoms whose images lie 9.5 Å apart. There, at one mean-value k-point, away from Γ, VASP relaxed 25 defect structures with PBEsol, and then, with r²SCAN, the best at each charge that the defect held. A relaxation stops, often at its first step in the second functional, once it is predicted to gain under 4 meV more in the first or 8 meV in the second, and that gain is counted. One that runs out of steps may have up to 50 meV left. The size correction (after Kumagai and Oba) uses a static permittivity of 8.0.", "VASP then ran HSE06 on five of the defect's structures and on the perfect cell, with the atoms held. Those are the states that were stable in r²SCAN or might become so, and the hybrid hasn't tested any other charge. The valence-band top is the perfect cell's highest level, moved by r²SCAN's step from its k-point to the true top, and the gap of 3.6 eV is HSE06's by our DFT code.", "As the Fermi level rises through the gap, the defect's charge goes from +2 to 0, then −2. (+2/0) lies 0.56 eV above the valence-band top and 3.01 eV below the conduction-band bottom. It takes more than one electron at once, but there the charge +1 lies 0.08 eV higher, so near that a negative U isn't shown. (0/−2) lies 3.36 eV above the valence-band top and 0.21 eV below the conduction-band bottom. It takes more than one electron at once, but there the charge −1 lies 0.08 eV higher, so near that a negative U isn't shown.", "Counting from the valence-band top, the study from r²SCAN's energies, in the same gap, has (+2/+1) at 0.48 eV; (+1/0) at 0.58 eV; (0/−1) at 3.32 eV; (−1/−2) at 3.32 eV.", "At a charge of −2, it has 3 Zn at 2.26 to 2.64 Å and 2 Mg at 2.46 Å. At a charge of 0, it has 1 S at 2.08 Å, 1 Zn at 2.24 Å and 1 Mg at 2.50 Å, and one S atom has moved 0.9 Å away from it. At a charge of +2, it has 2 S at 2.09 Å and 1 Zn at 2.36 Å, and one Zn atom has moved 1.3 Å away from it.", "That near the conduction-band bottom, and at so high a charge, (0/−2) may not lie in the gap at all, given the error of the correction for the cell's size. Not every starting structure settled in the search for a distortion that traps a hole at a charge of −2, so a lower state at a charge of −1 may have been missed.", "HSE06 often makes so wide a gap too narrow, by a few tenths of an eV or, in the widest, by over 2 eV, so levels may lie further from one edge or both than is given, and one just inside the true gap may be missed."]}, "run_times": {"this_property": ["Our DFT code, r²SCAN single point (8 atoms, 54 k-points): 6 s on 4 vCPUs (AMD EPYC).", "Our DFT code, HSE06 single point with band energies (8 atoms, 54 k-points, bands at 1 k-point): 13 s on 16 vCPUs (AMD EPYC).", "Our DFT code, r²SCAN single point with band energies (8 atoms, 108 k-points, bands at 4 k-points): 4 s on 4 vCPUs (AMD EPYC).", "Our DFT code, r²SCAN DFPT Γ-point phonons, permittivity and Born charges with their ground state (8 atoms, 5×5×5 k-mesh, further k-points of its own for the field's response): 27 s on 16 vCPUs (Intel Xeon).", "pydefect, finite-size charge corrections, 36 runs: 2 to 3 s each on 4 vCPUs (Intel Xeon), summing to 83 s.", "Its runs, timed or not, include those on the perfect crystal, and the semilocal search for the defect's structures."]}}